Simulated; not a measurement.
{"formula": "Ca2MgIn", "space_group": "Fm-3m", "property": "optical response and colour of a metal", "method": {"name": "r²SCAN", "program": "dft", "known_error": "In our tests on 21 metals, its reflectance near 633 nm missed the measured one by 4 percentage points in the median, but by 19 to 28 in copper, TiN and AuAl₂, and in an earlier test by 38 in VN."}, "notes": ["The spectrum is that of independent particles, without local fields or spin–orbit coupling. The free electrons' damping isn't calculated, but taken as 0.1 eV. The transitions between bands are smeared by 0.1 eV, and their lifetimes, which would smooth peaks and dips, are left out.", "A reflectance is a flat surface's at normal incidence, and the colour is that of its mirror reflection in daylight. They and ε are means over polarisations. The film is free-standing and has that mean ε, and the sunlight is AM1.5G. The sphere is far smaller than the wavelength, and a value for a range is a mean over photon energy.", "The lowest plasmon is taken as the first energy at which ε₁ rises through zero with an ε₂ under 2, or under 5 if that zero is sharp. The strongest peak of energy loss can lie far higher. Over 8 eV ε₁ often grazes zero, so the plasmon can be many eV wide, and another zero could have counted. Its energy hasn't been tested against measurement."], "structure": {"cell": {"a": 7.743}, "sites": [["Ca", "8c", 0.25, 0.25, 0.25], ["Mg", "4a", 0, 0, 0], ["In", "4b", 0.5, 0.5, 0.5]], "relaxed_in": "r²SCAN", "starting_structure": "a calculated one from the Materials Project"}, "values": {"unscreened_plasma_energy_of_free_electrons_eV": 4.63, "lowest_plasmon_eV": 10.13, "interband_onset_eV": null, "reflectance_percent": {"450 nm": 66, "550 nm": 65, "633 nm": 57, "650 nm": 56}, "permittivity_at_633_nm": {"ε1": -1.8, "ε2": 23}, "interband_ε2": {"0.5 eV": 45, "0.75 eV": 42, "1 eV": 21, "1.25 eV": 11, "1.5 eV": 11, "2 eV": 23, "3 eV": 6.5, "5 eV": 2.2}, "plasmonic_quality_−ε1/ε2_at_633_nm": 0.08, "colour_CIELAB": {"L*": 83, "a*": -3, "b*": -1, "C*": 3}, "sunlight_absorbed_by_an_opaque_piece_percent": 37, "daylight_through_a_10_nm_film_percent": 24, "absorption_of_a_small_sphere_in_water_um2_per_um3": {"400 to 700 nm": 21, "700 to 1350 nm": 8.6}, "mean_interband_ε2_from_800_to_2500_nm": 28}, "ground_state": {"method": "r²SCAN", "program": "dft", "energy_above_hull_meV_per_atom": 4, "magnetic_order": "none"}, "notes_on_the_results": {"notes": ["The mean ε₁ first rises through zero at 1.57 eV, but with an ε₂ of 12 that is too damped to count as a plasmon. The lowest zero that is sharp, or has little loss, is the plasmon at 10.13 eV.", "Up to 8 eV, the mean ε₂ of the transitions between bands has local peaks of 68 at 0.6 eV, 23 at 2.0 eV, 5.7 at 4.2 eV and 3.0 at 5.6 eV. It is already over 1 at 0.3 eV, the lowest energy that is looked at, so no onset is given. A clear window, in which it stays under 1 just above the plasmon, is looked for only where the plasmon lies under 5 eV.", "Between 0.5 and 5 eV, a small sphere of it in water absorbs with its most prominent peak at 4.74 eV, where its cross-section for each volume is 191 μm² per μm³ and ε is −2.8 + 2.4i. The sphere's plasmon needs ε₁ near −3.5 and a small ε₂."]}, "run_times": {"this_property": ["r²SCAN single point with independent-particle optics (4 atoms, 8×8×8 k-mesh, 43 empty bands, k·p interpolation between the k-points): 77 s on 4 vCPUs (AMD EPYC)."]}}